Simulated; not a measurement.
{"formula": "Bi4Ge3O12", "space_group": "I-43d", "property": "point defect", "of": {"defect": "Sb on Ge's site"}, "method": {"name": "r²SCAN supercell at one k-point, searched from several starting structures in PBEsol, relaxed in VASP, given its energies by single points in our DFT code, corrected for its size, and set against HSE06's band edges", "program": "VASP 6.6.1 for the supercells' structures, with our DFT code for their energies, our DFT code for the band edges and the permittivity, and pydefect 0.10.1 for the correction", "known_error": "Twenty donors' levels were 0.15 eV from measured ones on average, but the seven deeper than 0.1 eV were 0.4 off and the worst 1.4; formation energies were 0.5 eV off for Schottky and Frenkel pairs, nearly all in halides, and a like calculation of neutral oxygen vacancies was 0.8 eV off. All those tests but the oxygen vacancies' had VASP's energies for the supercells, and not our DFT code's. The cells weren't relaxed again in our DFT code, which would usually change the energies only slightly. A capture's relaxation and emission peak are more sensitive to that."}, "notes": ["Charges from +1 to −1 were calculated, in a supercell of 76 atoms whose images lie 10.5 Å apart. There, at one k-point, VASP relaxed eight defect structures with PBEsol, and then, with r²SCAN, the best at each charge that the defect held. A relaxation stops, often at its first step in the second functional, once it is predicted to gain under 4 meV more in the first or 8 meV in the second, and that gain is counted. One that runs out of steps may have up to 50 meV left. The size correction (after Kumagai and Oba) uses a static permittivity of 15.5.", "Only the nearest neighbours are listed, so longer bonds may be left out. In such a compound of Bi, HSE06's gap may be too wide as well as too narrow, and the levels' depths err with it. The edges' error also passes into the formation energies of charged states, and of those with a shallow or localised carrier.", "The remaining notes are on the crystal's structure and ground state.", "With spin–orbit coupling a gap in r²SCAN is usually too narrow, so it needn't be nearer the real one than the gap without."], "caution": "The crystal's structure or ground state is in some doubt; see the notes after the results.", "structure": {"cell": {"a": 10.543}, "sites": [["Bi", "16c", 0.0865, 0.0865, 0.0865], ["Ge", "12a", 0.375, 0, 0.25], ["O", "48e", 0.0383, 0.1238, 0.6804]], "relaxed_in": "r²SCAN", "starting_structure": "a measured one from the Crystallography Open Database"}, "values": {"host_band_gap_eV": 4.96, "stable_charges": [1, -1], "transition_levels": [{"charges": "+1/-1", "above_valence_band_eV": 2.62, "below_conduction_band_eV": 2.34}], "formation_energy_with_fermi_level_at_valence_band_top_eV": {"+1": -1.12, "0": 1.94, "-1": 4.11}, "formation_energy_with_fermi_level_in_mid_gap_eV": 1.36, "growth_for_these_energies": {"favours_the_defect": "most", "chemical_potentials_from_elements_at_0_K_eV": {"Sb": -0.17, "Ge": -1.22}, "in_equilibrium_with": ["elemental Bi", "solid BiSbO₄ from the Materials Project"]}, "capture_of_a_carrier": {"charge_before": 0, "captures": "electron", "zero_phonon_line_eV": 2.78, "relaxation_energy_eV": 1.7, "mean_phonon_energy_meV": 41, "huang_rhys_factor": 41.8, "classical_barrier_to_nonradiative_capture_eV": 0.17, "emission_peak_if_radiative_eV": 1.09, "emission_width_at_300_K_eV": 0.76}}, "ground_state": {"method": "r²SCAN", "program": "our DFT code", "energy_above_hull_meV_per_atom": 0, "magnetic_order": "none"}, "notes_on_the_results": {"notes": ["Aligned by the mean electrostatic potential, HSE06's valence-band top lies 0.51 eV below r²SCAN's, and its conduction-band bottom 0.27 eV above r²SCAN's, whose gap is 4.17 eV with the supercell's settings. These values leave out spin–orbit coupling, which narrows the ground state's gap by 0.47 eV. Unless it is said below, a deep level stays put while those edges move, so its depth changes by that edge's shift.", "The formation energies and levels are from single points in our DFT code with r²SCAN, at the same k-point, on the structures that VASP relaxed: the perfect cell's and the defect's at charges of +1, 0 and −1. The elements' energies are our DFT code's too, as the chemical potentials are. The structures, the spins, the orbitals that decide which states count and the relaxation that follows a capture are VASP's. So are r²SCAN's own gap and band edges above, and the energy by which the perfect crystal traps a carrier, which therefore compares only roughly with the energies here.", "The level (+1/−1) takes more than one electron at once (negative U), and there the charge 0 lies 0.44 eV higher.", "At a charge of +1, it has 4 O at 1.88 Å, where Ge had 4 O at 1.75 Å. At a charge of −1, it has 3 O at 1.96 Å, where Ge had 4 O at 1.75 Å, and lies 0.4 Å off the site, and one O atom has moved 1.4 Å away from the defect's site.", "At a charge of 0 the defect can capture an electron from the conduction-band bottom, which frees 2.78 eV. The atoms then move, by 8.0 amu^½ Å in mass-weighted distance, and give 1.70 eV to phonons, so the emission peaks at 1.09 eV. Of that relaxation, 0.34 eV is the correction for the cell's size, mostly for the ions' polarisation beyond it. The motion and its forces are only those within the cell. By the forces that set off that motion, the phonons' mean energy is 41 meV, and so the Huang–Rhys factor is 42. That makes the band 0.62 eV wide at half its height in the cold, and 0.76 eV at 300 K. The two states' parabolas cross 0.17 eV up, which is the classical barrier to capture without light. Any error in HSE06's gap passes into these energies. This capture is at the level (0/−1), 2.17 eV above the valence-band top and 2.78 eV below the conduction-band bottom. That isn't among the levels above, since the state at a charge of 0 misses being stable by 0.44 eV where it comes nearest. In that state, with one unpaired electron and 75% of the atoms' spin on two O and one Sb, it has 4 O at 1.93 to 2.01 Å, where Ge had 4 O at 1.75 Å, and lies 0.3 Å off the site. Stiff modes rule the phonons' mean energy, so the Huang–Rhys factor is a lower bound. The electron is taken from its band's edge, though by this method it first traps itself in this crystal, by 0.43 eV, which would lower the zero-phonon line by as much. In our tests in GaN, this method's emission peaks were 0.15 to 0.9 eV too low.", "O₂ is taken as no richer than at 1000 K and 1 bar, and all else is at 0 K. With the Fermi level less than 1.12 eV above the valence-band top, or less than 0.85 eV below the conduction-band bottom, its energy is below zero, so it would form until it had pushed the Fermi level back.", "The remaining notes are on the crystal's structure and ground state.", "The ground state's band edges weren't searched for again with spin–orbit coupling, so its gap with that may be too wide.", "Without spin–orbit coupling, a wide gap in r²SCAN of an oxide of Bi is typically within about 10% of the measured edge of absorption."]}, "run_times": {"this_property": ["Our DFT code, HSE06 single point with band energies (38 atoms, 2×2×2 k-mesh, bands at 2 k-points): 2.6 min on 16 vCPUs (Intel Xeon).", "Our DFT code, r²SCAN single point with band energies (38 atoms, 32 k-points, bands at 4 k-points): 48 s on 4 vCPUs (Intel Xeon).", "Our DFT code, r²SCAN DFPT Γ-point phonons, permittivity and Born charges with their ground state (38 atoms, 3×3×3 k-mesh): 12 min on 16 vCPUs (Intel Xeon).", "pydefect, finite-size charge corrections, 9 runs: 2 to 3 s each on 4 vCPUs (Intel Xeon), summing to 19 s.", "Our DFT code, r²SCAN single point, 4 runs (76 atoms, 1 k-point): from 87 s to 3.7 min (both of those: charged cell) on 4 vCPUs (Intel Xeon), summing to 9.5 min.", "Its runs, timed or not, include those on the perfect crystal, and any on an element, but not those behind its hull of competing phases."]}}